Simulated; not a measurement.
{"formula": "MgRhGa", "space_group": "I4mm", "property": "electric field gradients and quadrupole couplings", "method": {"name": "r²SCAN", "program": "dft", "known_error": "In our tests on 74 crystals, none a known magnet or with a U, 83 quadrupole couplings lay typically 10% from the measured ones, but small ones can be far off, and in four salts with nearly degenerate d orbitals Fe's Mössbauer splittings were mostly 1.6 to 3 times too large."}, "notes": ["The gradients are for atoms at rest. Vzz is the tensor's principal value of largest size. A coupling is the size of eQVzz/h, for the isotope's tabulated quadrupole moment Q (Stone, IAEA, INDC(NDS)-0833, 2021).", "The gradients are those of the magnetic state, whose order, uneven filling of the orbitals or slight distortion can give a site a gradient or an asymmetry that the structure's symmetry forbids. Where it makes a site's atoms differ, the largest is given. An NQR line leaves out the hyperfine field of that order, which would split it."], "caution": "Some of these results are doubtful; see the notes after them.", "values": {"sites": {"Mg": {"Vzz_1e21_V_per_m2": -0.19, "asymmetry": 0.0, "isotope": "25Mg", "quadrupole_coupling_size_MHz": 0.909, "highest_NQR_line_MHz": 0.273}, "Rh": {"Vzz_1e21_V_per_m2": -3.26, "asymmetry": 0.0}, "Ga": {"Vzz_1e21_V_per_m2": -0.76, "asymmetry": 0.0, "Vzz_axis": "along c (towards a neighbouring Mg)", "isotope": "69Ga", "quadrupole_coupling_size_MHz": 3.14, "highest_NQR_line_MHz": 1.57}}}, "structure": {"cell": {"a": 3.154, "c": 9.226}, "sites": [["Mg", "2a", 0, 0, 0], ["Rh", "2a", 0, 0, 0.3265], ["Ga", "2a", 0, 0, 0.6917]], "relaxed_in": "r²SCAN", "starting_structure": "a calculated one from the Alexandria database"}, "ground_state": {"method": "r²SCAN", "program": "dft", "energy_above_hull_meV_per_atom": 67, "magnetic_order": "ferromagnetic"}, "notes_on_the_results": {"notes": ["By Löwdin's projections, Ga's p orbital along the axis of Vzz holds 1.02 electrons, and the two across it 0.81 each on average. These counts move charge from anions to cations, so they compare only between sites with like neighbours, and to about 0.03 electron. In our tests such counts followed large changes of a gradient, but not always those of about 10%.", "At Mg and Rh, a coarser mesh of k-points may change the gradient by up to a quarter, or by 0.04 × 10²¹ V/m² where it is small.", "The remaining notes are on the crystal's structure and ground state.", "DFT often gives a metal weak moments that the real one lacks, so this one's may not be real."]}, "run_times": {"this_property": ["r²SCAN single point with electric field gradients, 2 runs (3 atoms, spin-polarised): 35 s (9,000 k-points) and 94 s (23,328 k-points) on 16 vCPUs (Intel Xeon).", "r²SCAN single point (3 atoms, 4,608 k-points, spin-polarised): 68 s on 4 vCPUs (Intel Xeon).", "Together these used 39 vCPU-minutes."]}}